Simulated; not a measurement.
{"series": "Responses to fields and strains: GaN with 4 X on cation sites and 4 Ge on cation sites, in a cell of 48 formula units, stress-free", "what_changes": "the element X", "about": "These values are gathered from the members' own records, and the series may have further members that aren't given here. A pair of members is compared in the methods that have both. The methods disagree on it if two put it in opposite orders, each by more than any stated margin, and it's otherwise too close to tell if one is within that margin. Signs are counted likewise. A percentage is null where the mean size is within the margin. Agreement between methods doesn't show that they're right.", "quantities": [{"quantity": "the wurtzite phase's static permittivity along c", "methods_and_checks": ["DFT, for one domain at 0 K, from structures that the learned potential PET-MAD proposed. Each functional has its own relaxations. Against measurements, the static permittivity of stress-free cells in r²SCAN+rVV10 had errors of +0 to +1% (2 values) in GaN."], "members": [{"member": "Be", "r²SCAN+rVV10": 10.92, "r²SCAN": 11.02, "PBEsol": 11.58, "LDA": 11.09, "HSE06": 10.69}, {"member": "Mg", "r²SCAN+rVV10": 10.65, "r²SCAN": 10.75, "PBEsol": 11.37, "LDA": 10.88, "HSE06": 10.4}, {"member": "Ca", "r²SCAN+rVV10": 11.08, "r²SCAN": 11.18, "PBEsol": 11.82, "LDA": 11.34, "HSE06": 10.76}, {"member": "Sr", "note": "Its own record lists a doubt. The wurtzite phase's atoms moved further after its cell was relaxed, which leaves a stress of 0.3 GPa in LDA.", "r²SCAN+rVV10": 11.87, "r²SCAN": 11.89, "PBEsol": 13.04, "LDA": 13.49, "HSE06": 11.35}, {"member": "Zn", "r²SCAN+rVV10": 10.96, "r²SCAN": 11.07, "PBEsol": 11.71, "LDA": 11.19, "HSE06": 10.66}], "agreement": {"margin": 0.05, "all methods": {"on_each_member's_sign": {"agree": 5, "disagree": 0}, "on_each_pair's_order": {"agree": 9, "disagree": 0, "too_close_to_tell": 1}}, "r²SCAN against r²SCAN+rVV10": {"on_each_member's_sign": {"agree": 5, "disagree": 0}, "on_each_pair's_order": {"agree": 9, "disagree": 0, "too_close_to_tell": 1}, "mean_difference": 0.086, "mean_absolute_difference_as_percent_of_the_mean_size": 0.8, "mean_absolute_difference_in_changes_between_members_as_percent_of_their_mean_size": 6.9}, "PBEsol against r²SCAN+rVV10": {"on_each_member's_sign": {"agree": 5, "disagree": 0}, "on_each_pair's_order": {"agree": 9, "disagree": 0, "too_close_to_tell": 1}, "mean_difference": 0.808, "mean_absolute_difference_as_percent_of_the_mean_size": 7.3, "mean_absolute_difference_in_changes_between_members_as_percent_of_their_mean_size": 40.4}, "LDA against r²SCAN+rVV10": {"on_each_member's_sign": {"agree": 5, "disagree": 0}, "on_each_pair's_order": {"agree": 9, "disagree": 0, "too_close_to_tell": 1}, "mean_difference": 0.502, "mean_absolute_difference_as_percent_of_the_mean_size": 4.5, "mean_absolute_difference_in_changes_between_members_as_percent_of_their_mean_size": 112.7}, "HSE06 against r²SCAN+rVV10": {"on_each_member's_sign": {"agree": 5, "disagree": 0}, "on_each_pair's_order": {"agree": 9, "disagree": 0, "too_close_to_tell": 1}, "mean_difference": -0.324, "mean_absolute_difference_as_percent_of_the_mean_size": 2.9, "mean_absolute_difference_in_changes_between_members_as_percent_of_their_mean_size": 25.0}}}, {"quantity": "the wurtzite phase's e33, in C/m²", "methods_and_checks": ["DFT, for one domain at 0 K, from structures that the learned potential PET-MAD proposed. Each functional has its own relaxations. This quantity wasn't checked against measurements in GaN."], "members": [{"member": "Be", "r²SCAN+rVV10": 0.67, "r²SCAN": 0.6, "PBEsol": 0.64, "LDA": 0.72, "HSE06": 0.64}, {"member": "Mg", "r²SCAN+rVV10": 0.82, "r²SCAN": 0.75, "PBEsol": 0.79, "LDA": 0.86, "HSE06": 0.79}, {"member": "Ca", "r²SCAN+rVV10": 0.81, "r²SCAN": 0.75, "PBEsol": 0.78, "LDA": 0.85, "HSE06": 0.78}, {"member": "Sr", "note": "Its own record lists a doubt. The wurtzite phase's atoms moved further after its cell was relaxed, which leaves a stress of 0.3 GPa in LDA.", "r²SCAN+rVV10": 0.8, "r²SCAN": 0.71, "PBEsol": 0.89, "LDA": 1.09, "HSE06": 0.73}, {"member": "Zn", "r²SCAN+rVV10": 0.76, "r²SCAN": 0.68, "PBEsol": 0.72, "LDA": 0.79, "HSE06": 0.72}], "agreement": {"margin": 0.015, "all methods": {"on_each_member's_sign": {"agree": 5, "disagree": 0}, "on_each_pair's_order": {"agree": 6, "disagree": 2, "too_close_to_tell": 2}}, "r²SCAN against r²SCAN+rVV10": {"on_each_member's_sign": {"agree": 5, "disagree": 0}, "on_each_pair's_order": {"agree": 8, "disagree": 0, "too_close_to_tell": 2}, "mean_difference": -0.074, "mean_absolute_difference_as_percent_of_the_mean_size": 9.6, "mean_absolute_difference_in_changes_between_members_as_percent_of_their_mean_size": 20.0}, "PBEsol against r²SCAN+rVV10": {"on_each_member's_sign": {"agree": 5, "disagree": 0}, "on_each_pair's_order": {"agree": 7, "disagree": 1, "too_close_to_tell": 2}, "mean_difference": -0.008, "mean_absolute_difference_as_percent_of_the_mean_size": 5.7, "mean_absolute_difference_in_changes_between_members_as_percent_of_their_mean_size": 74.3}, "LDA against r²SCAN+rVV10": {"on_each_member's_sign": {"agree": 5, "disagree": 0}, "on_each_pair's_order": {"agree": 7, "disagree": 1, "too_close_to_tell": 2}, "mean_difference": 0.09, "mean_absolute_difference_as_percent_of_the_mean_size": 11.7, "mean_absolute_difference_in_changes_between_members_as_percent_of_their_mean_size": 151.4}, "HSE06 against r²SCAN+rVV10": {"on_each_member's_sign": {"agree": 5, "disagree": 0}, "on_each_pair's_order": {"agree": 7, "disagree": 0, "too_close_to_tell": 3}, "mean_difference": -0.04, "mean_absolute_difference_as_percent_of_the_mean_size": 5.2, "mean_absolute_difference_in_changes_between_members_as_percent_of_their_mean_size": 25.7}}}, {"quantity": "the wurtzite phase's d33 with its plane clamped, in pm/V", "methods_and_checks": ["DFT, for one domain at 0 K, from structures that the learned potential PET-MAD proposed. Each functional has its own relaxations. This quantity wasn't checked against measurements in GaN."], "members": [{"member": "Be", "r²SCAN+rVV10": 1.68, "r²SCAN": 1.52, "PBEsol": 1.71, "LDA": 1.78, "HSE06": 1.62}, {"member": "Mg", "r²SCAN+rVV10": 2.19, "r²SCAN": 2.03, "PBEsol": 2.23, "LDA": 2.27, "HSE06": 2.12}, {"member": "Ca", "r²SCAN+rVV10": 2.42, "r²SCAN": 2.24, "PBEsol": 2.47, "LDA": 2.52, "HSE06": 2.31}, {"member": "Sr", "note": "Its own record lists a doubt. The wurtzite phase's atoms moved further after its cell was relaxed, which leaves a stress of 0.3 GPa in LDA.", "r²SCAN+rVV10": 2.46, "r²SCAN": 2.21, "PBEsol": 2.95, "LDA": 3.35, "HSE06": 2.23}, {"member": "Zn", "r²SCAN+rVV10": 1.95, "r²SCAN": 1.79, "PBEsol": 1.96, "LDA": 2.0, "HSE06": 1.88}], "agreement": {"margin": 0.05, "all methods": {"on_each_member's_sign": {"agree": 5, "disagree": 0}, "on_each_pair's_order": {"agree": 9, "disagree": 1}}, "r²SCAN against r²SCAN+rVV10": {"on_each_member's_sign": {"agree": 5, "disagree": 0}, "on_each_pair's_order": {"agree": 9, "disagree": 0, "too_close_to_tell": 1}, "mean_difference": -0.182, "mean_absolute_difference_as_percent_of_the_mean_size": 8.5, "mean_absolute_difference_in_changes_between_members_as_percent_of_their_mean_size": 9.9}, "PBEsol against r²SCAN+rVV10": {"on_each_member's_sign": {"agree": 5, "disagree": 0}, "on_each_pair's_order": {"agree": 9, "disagree": 0, "too_close_to_tell": 1}, "mean_difference": 0.124, "mean_absolute_difference_as_percent_of_the_mean_size": 5.8, "mean_absolute_difference_in_changes_between_members_as_percent_of_their_mean_size": 48.3}, "LDA against r²SCAN+rVV10": {"on_each_member's_sign": {"agree": 5, "disagree": 0}, "on_each_pair's_order": {"agree": 9, "disagree": 0, "too_close_to_tell": 1}, "mean_difference": 0.244, "mean_absolute_difference_as_percent_of_the_mean_size": 11.4, "mean_absolute_difference_in_changes_between_members_as_percent_of_their_mean_size": 83.7}, "HSE06 against r²SCAN+rVV10": {"on_each_member's_sign": {"agree": 5, "disagree": 0}, "on_each_pair's_order": {"agree": 9, "disagree": 0, "too_close_to_tell": 1}, "mean_difference": -0.108, "mean_absolute_difference_as_percent_of_the_mean_size": 5.0, "mean_absolute_difference_in_changes_between_members_as_percent_of_their_mean_size": 18.7}}}, {"quantity": "the wurtzite phase's thickness coupling kt², in %", "methods_and_checks": ["DFT, for one domain at 0 K, from structures that the learned potential PET-MAD proposed. Each functional has its own relaxations. This quantity wasn't checked against measurements in GaN."], "members": [{"member": "Be", "r²SCAN+rVV10": 1.2, "r²SCAN": 0.9, "PBEsol": 1.1, "LDA": 1.3, "HSE06": 1.1}, {"member": "Mg", "r²SCAN+rVV10": 1.9, "r²SCAN": 1.6, "PBEsol": 1.7, "LDA": 2.0, "HSE06": 1.8}, {"member": "Ca", "r²SCAN+rVV10": 2.0, "r²SCAN": 1.7, "PBEsol": 1.8, "LDA": 2.1, "HSE06": 1.9}, {"member": "Sr", "note": "Its own record lists a doubt. The wurtzite phase's atoms moved further after its cell was relaxed, which leaves a stress of 0.3 GPa in LDA.", "r²SCAN+rVV10": 1.8, "r²SCAN": 1.5, "PBEsol": 2.2, "LDA": 3.0, "HSE06": 1.6}, {"member": "Zn", "r²SCAN+rVV10": 1.5, "r²SCAN": 1.2, "PBEsol": 1.3, "LDA": 1.6, "HSE06": 1.4}], "agreement": {"margin": 0.15, "all methods": {"on_each_member's_sign": {"agree": 5, "disagree": 0}, "on_each_pair's_order": {"agree": 7, "disagree": 2, "too_close_to_tell": 1}}, "r²SCAN against r²SCAN+rVV10": {"on_each_member's_sign": {"agree": 5, "disagree": 0}, "on_each_pair's_order": {"agree": 8, "disagree": 0, "too_close_to_tell": 2}, "mean_difference": -0.3, "mean_absolute_difference_as_percent_of_the_mean_size": 17.9, "mean_absolute_difference_in_changes_between_members_as_percent_of_their_mean_size": 0.0}, "PBEsol against r²SCAN+rVV10": {"on_each_member's_sign": {"agree": 5, "disagree": 0}, "on_each_pair's_order": {"agree": 7, "disagree": 1, "too_close_to_tell": 2}, "mean_difference": -0.06, "mean_absolute_difference_as_percent_of_the_mean_size": 13.1, "mean_absolute_difference_in_changes_between_members_as_percent_of_their_mean_size": 65.0}, "LDA against r²SCAN+rVV10": {"on_each_member's_sign": {"agree": 5, "disagree": 0}, "on_each_pair's_order": {"agree": 7, "disagree": 1, "too_close_to_tell": 2}, "mean_difference": 0.32, "mean_absolute_difference_as_percent_of_the_mean_size": 19.0, "mean_absolute_difference_in_changes_between_members_as_percent_of_their_mean_size": 110.0}, "HSE06 against r²SCAN+rVV10": {"on_each_member's_sign": {"agree": 5, "disagree": 0}, "on_each_pair's_order": {"agree": 8, "disagree": 0, "too_close_to_tell": 2}, "mean_difference": -0.12, "mean_absolute_difference_as_percent_of_the_mean_size": 7.1, "mean_absolute_difference_in_changes_between_members_as_percent_of_their_mean_size": 10.0}}}, {"quantity": "the wurtzite phase's C33, in GPa", "methods_and_checks": ["DFT, for one domain at 0 K, from structures that the learned potential PET-MAD proposed. Each functional has its own relaxations. Against measurements, the stiffness of stress-free cells in r²SCAN+rVV10 had errors of −2 to +5% (5 values) in GaN."], "members": [{"member": "Be", "r²SCAN+rVV10": 399.0, "r²SCAN": 393.0, "PBEsol": 377.0, "LDA": 404.0, "HSE06": 395.0}, {"member": "Mg", "r²SCAN+rVV10": 374.0, "r²SCAN": 370.0, "PBEsol": 352.0, "LDA": 377.0, "HSE06": 372.0}, {"member": "Ca", "r²SCAN+rVV10": 336.0, "r²SCAN": 332.0, "PBEsol": 317.0, "LDA": 339.0, "HSE06": 336.0}, {"member": "Sr", "note": "Its own record lists a doubt. The wurtzite phase's atoms moved further after its cell was relaxed, which leaves a stress of 0.3 GPa in LDA.", "r²SCAN+rVV10": 325.0, "r²SCAN": 321.0, "PBEsol": 303.0, "LDA": 325.0, "HSE06": 326.0}, {"member": "Zn", "r²SCAN+rVV10": 388.0, "r²SCAN": 383.0, "PBEsol": 367.0, "LDA": 394.0, "HSE06": 384.0}], "agreement": {"margin": 1.5, "all methods": {"on_each_member's_sign": {"agree": 5, "disagree": 0}, "on_each_pair's_order": {"agree": 10, "disagree": 0}}, "r²SCAN against r²SCAN+rVV10": {"on_each_member's_sign": {"agree": 5, "disagree": 0}, "on_each_pair's_order": {"agree": 10, "disagree": 0}, "mean_difference": -4.6, "mean_absolute_difference_as_percent_of_the_mean_size": 1.3, "mean_absolute_difference_in_changes_between_members_as_percent_of_their_mean_size": 2.5}, "PBEsol against r²SCAN+rVV10": {"on_each_member's_sign": {"agree": 5, "disagree": 0}, "on_each_pair's_order": {"agree": 10, "disagree": 0}, "mean_difference": -21.2, "mean_absolute_difference_as_percent_of_the_mean_size": 5.8, "mean_absolute_difference_in_changes_between_members_as_percent_of_their_mean_size": 3.5}, "LDA against r²SCAN+rVV10": {"on_each_member's_sign": {"agree": 5, "disagree": 0}, "on_each_pair's_order": {"agree": 10, "disagree": 0}, "mean_difference": 3.4, "mean_absolute_difference_as_percent_of_the_mean_size": 0.9, "mean_absolute_difference_in_changes_between_members_as_percent_of_their_mean_size": 7.0}, "HSE06 against r²SCAN+rVV10": {"on_each_member's_sign": {"agree": 5, "disagree": 0}, "on_each_pair's_order": {"agree": 10, "disagree": 0}, "mean_difference": -1.8, "mean_absolute_difference_as_percent_of_the_mean_size": 0.6, "mean_absolute_difference_in_changes_between_members_as_percent_of_their_mean_size": 7.0}}}]}